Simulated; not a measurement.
{"formula": "PdAuTeO6", "space_group": "C2/c", "property": "electric field gradients and quadrupole couplings", "method": {"name": "r²SCAN", "program": "dft", "known_error": "These runs use the DFT code's usual PAW data, as the ground state did."}, "notes": ["The gradients are for atoms at rest. Vzz is the tensor's principal value of largest size. A coupling is the size of eQVzz/h, for the isotope's tabulated quadrupole moment Q (Stone, IAEA, INDC(NDS)-0833, 2021). A site's number counts its element's sites in the structure's order.", "Spin–orbit coupling is left out, which can move the gradients at and beside Au and Te. In our tests it moved some heavy elements' by next to nothing, and Bi's in Bi₂Se₃ by over half.", "The gradients are those of the magnetic state, whose order, uneven filling of the orbitals or slight distortion can give a site a gradient or an asymmetry that the structure's symmetry forbids. Where it makes a site's atoms differ, the largest is given. An NQR line leaves out the hyperfine field of that order, which would split it.", "The remaining notes are on the crystal's structure and ground state.", "r²SCAN can choose the wrong magnetic order, or give one to a crystal that really has none."], "caution": "Some of these results are doubtful; see the notes after them.", "structure": {"cell": {"a": 5.094, "b": 9.191, "c": 9.672, "beta": 94.94}, "sites": [["Pd", "4e", 0, 0.3735, 0.25], ["Au", "4a", 0, 0, 0], ["Te", "4e", 0, 0.7044, 0.25], ["O", "8f", 0.1571, 0.4592, 0.8616], ["O", "8f", 0.19, 0.1462, 0.8661], ["O", "8f", 0.2039, 0.2213, 0.357]], "relaxed_in": "r²SCAN", "starting_structure": "a calculated one from the Alexandria database"}, "values": {"sites": {"Pd": {"Vzz_1e21_V_per_m2": null}, "Au": {"Vzz_1e21_V_per_m2": -12.9, "asymmetry": 0.55, "Vzz_axis": "at 84° to its shortest bond (to O)", "isotope": "197Au", "quadrupole_coupling_size_MHz": 171, "highest_NQR_line_MHz": 89.8}, "Te": {"Vzz_1e21_V_per_m2": -15.6, "asymmetry": 0.41}, "O1": {"Vzz_1e21_V_per_m2": -15.8, "asymmetry": 0.32, "isotope": "17O", "quadrupole_coupling_size_MHz": 9.75, "highest_NQR_line_MHz": 2.87}, "O2": {"Vzz_1e21_V_per_m2": -15.5, "asymmetry": 0.21, "isotope": "17O", "quadrupole_coupling_size_MHz": 9.62, "highest_NQR_line_MHz": 2.86}, "O3": {"Vzz_1e21_V_per_m2": -14.6, "asymmetry": 0.51, "isotope": "17O", "quadrupole_coupling_size_MHz": 9.06, "highest_NQR_line_MHz": 2.6}}}, "ground_state": {"method": "r²SCAN", "program": "dft", "energy_above_hull_meV_per_atom": 55, "magnetic_order": "antiferromagnetic", "kind_of_order_is_decided_in_this_method": false}, "notes_on_the_results": {"notes": ["In 10²¹ V/m², Vzz comes out as +2.18 (asymmetry 0.98) at Pd. That isn't given as a value, since it's what is left of large parts that cancel, on which our codes have disagreed.", "By Löwdin's projections in the DFT code, Au's d orbitals hold 9.23 electrons, and dxy + dx²−y² − (dxz + dyz)/2 − dz² is −0.50, with z along the axis of Vzz. These counts move charge from anions to cations, so they compare only between sites with like neighbours, and to about 0.03 electron. A positive imbalance makes Vzz more positive, but uneven p orbitals, which aren't counted, often outweigh it.", "The gradient at Au is less sure than the known error says. Those of linear gold(I) were 11 to 38% too small, and those of square-planar gold(III) up to 1.9 mm/s off, most of all where the measured one is near zero.", "Where the asymmetry is near 1, Vzz's sign and axis say little.", "The remaining notes are on the crystal's structure and ground state.", "The crystal's relaxation began in space group P-31c with 18 atoms in the primitive cell, and didn't keep that symmetry.", "The magnetic order is undecided, since the states that were compared may fill their orbitals differently.", "Against the structure on which the magnetic orders were first compared, the lowest one's relaxation strains the crystal by up to 4.8% and shifts atoms by up to 0.40 Å.", "The ground state's band edges weren't searched for again with spin–orbit coupling, so its gap with that may be too wide.", "Without a U, the gap in r²SCAN of a compound with moments on an open d shell can be several times too narrow."]}, "run_times": {"this_property": ["r²SCAN single point with electric field gradients (36 atoms, 300 k-points, spin-polarised): 3.5 min on 16 vCPUs (Intel Xeon).", "r²SCAN single point (36 atoms, 300 k-points, spin-polarised): 2.1 min on 16 vCPUs (AMD EPYC).", "Together these used 90 vCPU-minutes."]}}